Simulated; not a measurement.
{"formula": "Mg3MoO6", "space_group": "R3", "property": "elastic stiffness", "method": {"name": "r²SCAN, from the stresses under strains of about 1% with the atoms relaxed, at 0 K", "program": "dft", "known_error": "In our tests of r²SCAN on semiconductors and insulators without moments, the bulk modulus was typically 6% from the measured one (167 crystals), and the shear modulus 4%, mostly too high (57)."}, "notes": ["The constants are the independent ones, in Voigt's notation, with x along a and y in the plane of a and b.", "The first three moduli are a polycrystal's, as Hill's means of Reuss's and Voigt's bounds, and they give the sound speeds and the Debye temperature. The hydrostatic bulk modulus is a single crystal's, in the limit of zero pressure. The minimum conductivity is Cahill's estimate of what vibrations alone would carry in the same solid fully disordered, at high temperature, and isn't the crystal's.", "An elastically stable crystal can still have unstable vibrations.", "The remaining notes are on the crystal's structure and ground state.", "The gap in r²SCAN is typically 20 to 30% too narrow, by our tests."], "structure": {"cell": {"a": 5.125, "c": 13.8}, "sites": [["Mg", "3a", 0, 0, 0], ["Mg", "3a", 0, 0, 0.2163], ["Mg", "3a", 0, 0, 0.505], ["Mo", "3a", 0, 0, 0.7085], ["O", "9b", 0.034, 0.3337, 0.7737], ["O", "9b", 0.0453, 0.6736, 0.2799]], "relaxed_in": "r²SCAN", "starting_structure": "a calculated one from the Alexandria database"}, "values": {"bulk_modulus_GPa": 150, "shear_modulus_GPa": 79.3, "young_modulus_GPa": 202, "poisson_ratio": 0.28, "elastically_stable": true, "elastic_constants_GPa": {"C11": 280, "C12": 110, "C13": 79.8, "C33": 258, "C44": 70.5, "C14": 16.4, "C15": -5.3}, "density_g_per_cm3": 4.2, "hydrostatic_bulk_modulus_GPa": 150, "bulk_modulus_bounds_GPa": [150, 151], "shear_modulus_bounds_GPa": [76.9, 81.7], "universal_anisotropy_index": 0.32, "bulk_over_shear_modulus": 1.9, "young_moduli_along_x_y_z_GPa": [219, 219, 225], "linear_compressibilities_along_x_y_z_per_TPa": [2.02, 2.02, 2.62], "longitudinal_sound_speed_km_per_s": 7.81, "transverse_sound_speed_km_per_s": 4.34, "mean_sound_speed_km_per_s": 4.84, "debye_temperature_K": 659, "minimum_lattice_thermal_conductivity_W_per_m_K": 1.9}, "ground_state": {"method": "r²SCAN", "program": "dft", "energy_above_hull_meV_per_atom": 44, "magnetic_order": "none"}, "run_times": {"this_property": ["r²SCAN relaxation in a fixed cell for the elastic constants, 5 runs (10 atoms, 6×6×6 k-mesh): from 9 s (2 steps) to 88 s (5 steps) on 4 vCPUs, summing to 4.4 min."]}}